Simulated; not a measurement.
{"formula": "TeO2", "space_group": "P4_12_12", "property": "point defect", "of": {"defect": "Cl on O's site"}, "method": {"name": "HSE06 supercell at one k-point, with the atoms relaxed from where r²SCAN left them after a search in PBEsol, and corrected for its size, with r²SCAN's changes of energy in a larger supercell of 96 atoms", "program": "VASP 6.6.1, with our DFT code for the band gap and the permittivities, and pydefect 0.10.1 for the correction", "known_error": "Twenty donors' levels were 0.13 eV from measured ones on average, but the eight deeper than 0.1 eV were 0.3 off and the worst 1.2; those tests had no larger supercell and no relaxation in the hybrid."}, "notes": ["Charges from +1 to −1 were calculated, in a supercell of 48 atoms whose images lie 9.7 Å apart. There, at one mean-value k-point, away from Γ, VASP relaxed ten defect structures with PBEsol, and then, with r²SCAN, the best at each charge that the defect held. A relaxation stops, often at its first step in the second functional, once it is predicted to gain under 4 meV more in the first or 8 meV in the second, and that gain is counted. One that runs out of steps may have up to 50 meV left. The size correction (after Kumagai and Oba) uses a static permittivity of 20 to 24 by axis.", "Only the nearest neighbours are listed, so longer bonds may be left out.", "The remaining notes are on the crystal's structure and ground state.", "The gap in r²SCAN is typically 20 to 30% too narrow, by our tests."], "caution": "Some of these results are doubtful; see the notes after them.", "structure": {"cell": {"a": 4.845, "c": 7.704}, "sites": [["Te", "4a", 0.0299, 0.0299, 0], ["O", "8b", 0.1388, 0.262, 0.184]], "relaxed_in": "r²SCAN", "starting_structure": "a measured one from the Crystallography Open Database"}, "values": {"host_band_gap_eV": 4.16, "stable_charges": [1, -1], "transition_levels": [{"charges": "+1/-1", "above_valence_band_eV": 3.1, "below_conduction_band_eV": 1.06}]}, "ground_state": {"method": "r²SCAN", "program": "our DFT code", "energy_above_hull_meV_per_atom": 0, "magnetic_order": "none"}, "notes_on_the_results": {"notes": ["VASP then relaxed the perfect cell and three of the defect's structures in HSE06, on the same lattice. The perfect cell's atoms moved by up to 0.02 Å, which gained 0.11 eV, and the defect's structures were given the same moves beforehand. The valence-band top is the perfect cell's highest level, moved by r²SCAN's step from its k-point to the true top, and the gap of 4.2 eV is HSE06's by our DFT code. These values leave out spin–orbit coupling, which narrows the ground state's gap by 0.09 eV.", "With r²SCAN, VASP also relaxed the states that are stable or nearly so in a larger supercell, of 96 atoms whose images lie 12.4 Å apart, and corrected them likewise. That changed their energies by −0.05 eV at +1, −0.12 eV at 0 and +0.10 eV at −1. HSE06 wasn't run in that cell, and its energies at those charges are given the same changes.", "As the Fermi level rises through the gap, the defect's charge goes from +1 to −1. (+1/−1) lies 3.10 eV above the valence-band top and 1.06 eV below the conduction-band bottom. It takes more than one electron at once (negative U), and there the charge 0 lies 0.26 eV higher.", "Counting from the valence-band top, the study from r²SCAN's energies, in the same gap, has (+1/−1) at 3.05 eV.", "At a charge of +1, it has 3 Te at 2.47 to 2.93 Å and 4 O at 2.74 to 3.00 Å, where O had 3 Te at 1.88 to 2.95 Å and 4 O at 2.71 to 2.96 Å, and lies 0.3 Å off the site. At a charge of −1, it has 2 Te at 2.46 to 3.00 Å and 4 O at 2.77 to 2.98 Å, where O had 3 Te at 1.88 to 2.95 Å and 4 O at 2.71 to 2.96 Å, and lies 0.4 Å off the site, and one Te atom has moved 1.3 Å away from the defect's site.", "The defect's own relaxation in HSE06 gained 0.02 eV at +1, 0.04 eV at 0 and 0.04 eV at −1.", "The following capture's numbers are only for information, and aren't settled, since one of its two states isn't counted as stable. At a charge of −1 the defect can capture a hole from the valence-band top, which frees 2.84 eV. The atoms then move, by 15.1 amu^½ Å in mass-weighted distance, and give 0.91 eV to phonons, so the emission peaks at 1.93 eV. Of that relaxation, 0.23 eV is the correction for the cell's size, mostly for the ions' polarisation beyond it. The motion and its forces are only those within the cell. By the forces that set off that motion, the phonons' mean energy is 48 meV, and so the Huang–Rhys factor is 19. That makes the band 0.49 eV wide at half its height in the cold, and 0.58 eV at 300 K. The two states' parabolas cross 1.0 eV up, which is the classical barrier to capture without light. Any error in HSE06's gap passes into these energies. This capture is at the level (0/−1), 2.84 eV above the valence-band top and 1.32 eV below the conduction-band bottom. That isn't among the levels above, since the state at a charge of 0 misses being stable by 0.26 eV where it comes nearest. In that state, with one unpaired electron and 54% of the atoms' spin on one Te, it has 3 Te at 2.59 to 2.88 Å and 4 O at 2.87 to 2.98 Å, where O had 3 Te at 1.88 to 2.95 Å and 4 O at 2.71 to 2.96 Å, and lies 0.4 Å off the site.", "HSE06 often makes so wide a gap too narrow, by a few tenths of an eV or, in the widest, by over 2 eV, so levels may lie further from one edge or both than is given, and one just inside the true gap may be missed.", "Another form of this crystal is 1 meV per atom lower, so this one may be unstable to a distortion that this supercell can't hold."]}, "run_times": {"this_property": ["Our DFT code, r²SCAN single point (12 atoms, 75 k-points): 4 s on 4 vCPUs (AMD EPYC).", "Our DFT code, HSE06 single point with band energies (12 atoms, 32 k-points, bands at 2 k-points): 31 s on 16 vCPUs (Intel Xeon).", "Our DFT code, r²SCAN single point with band energies (12 atoms, 108 k-points, bands at 4 k-points): 9 s on 4 vCPUs (Intel Xeon).", "Our DFT code, r²SCAN DFPT Γ-point phonons, permittivity and Born charges with their ground state (12 atoms, 75 k-points, 75-point k-mesh for the density and further k-points of its own for the field's response): 18 s on 16 vCPUs (AMD EPYC).", "pydefect, finite-size charge corrections, 14 runs: 2 to 3 s each on 4 vCPUs, summing to 31 s.", "Its runs, timed or not, include those on the perfect crystal, and the semilocal search for the defect's structures."]}}